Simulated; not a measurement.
{"formula": "MnPdAuZn", "space_group": "I-4m2", "property": "relaxed structure and formation energy", "method": {"name": "r²SCAN", "program": "our DFT code", "known_error": "On magnetic metals in our tests, it missed measured formation enthalpies by 0.08 eV per atom and volumes by 2% on average. Its competing phases and elements may have used any of our builds. Put on one zero, their energies agreed within 0.13 meV per atom in nine of ten, but about one magnetic run in fifty ended in another state."}, "notes": ["A learned potential took the relaxation's first steps, and DFT finished it. No distortion of lower symmetry was looked for, except any that an order of spins or orbitals brings, so the crystal may be unstable against one.", "The values with spin–orbit coupling rest on a further run, with no atom moved and the spins started along c. All the others leave it out. In our tests on six compounds, our DFT code and VASP differed by 0.01 eV per atom on average in the coupling's effect on the formation energy.", "The hull is built from a list of measured and predicted phases of these elements, in the same method. Most of those were relaxed by a learned potential and then loosely by DFT, which in a few left the potential's cell as it was.", "In our tests the cohesive energies of 22 transition metals missed by 0.4 eV per atom on average, and a compound carries its elements' errors in proportion.", "The states at the Fermi level are averaged over about 0.1 eV.", "Our list of phases has no other structure of this formula, so none was compared.", "A non-collinear magnetic order, of which none was calculated, may be lower.", "r²SCAN can give a metal moments that are too large, or that the real one lacks, and can choose the wrong order."], "caution": "Some of these results are doubtful; see the notes after them.", "structure": {"cell": {"a": 4.005, "c": 7.527}, "sites": [["Mn", "2a", 0, 0, 0], ["Pd", "2c", 0, 0.5, 0.25], ["Au", "2d", 0, 0.5, 0.75], ["Zn", "2b", 0, 0, 0.5]], "relaxed_in": "r²SCAN", "before_relaxation": {"source": "a calculated one from the Alexandria database", "space_group": "I-4m2", "cell": {"a": 4.007, "c": 7.659}, "sites": [["Mn", "2a", 0, 0, 0], ["Pd", "2c", 0, 0.5, 0.25], ["Au", "2d", 0, 0.5, 0.75], ["Zn", "2b", 0, 0, 0.5]]}}, "values": {"formation_energy_eV_per_atom": -0.407, "energy_above_hull_meV_per_atom": 64, "cohesive_energy_eV_per_atom": 3.46, "band_gap_eV": 0.0, "states_at_fermi_level_per_eV_per_atom": 0.41, "unenhanced_sommerfeld_coefficient_mJ_per_K2_per_mol_of_atoms": 0.97, "density_g_per_cm3": 11.66, "volume_Å3_per_atom": 15.09, "magnetic_order": "ferromagnetic", "kind_of_order_is_decided_in_this_method": false, "net_moment_μB_per_formula_unit": 4.37, "formation_energy_with_spin_orbit_eV_per_atom": -0.418, "band_gap_with_spin_orbit_eV": 0.0, "states_at_fermi_level_with_spin_orbit_per_eV_per_atom": 0.41, "dimensions_of_bonding": 3, "is_polar": false, "nearest_neighbours_Å": {"Mn–Au": 2.75, "Mn–Pd": 2.75, "Pd–Zn": 2.75}, "neighbours": {"Mn": "4 Pd at 2.75 Å, 4 Au at 2.75 Å and 4 Zn at 2.83 Å [cuboctahedron]", "Pd": "4 Mn at 2.75 Å, 4 Zn at 2.75 Å and 4 Au at 2.83 Å [cuboctahedron]", "Au": "4 Mn at 2.75 Å, 4 Zn at 2.75 Å and 4 Pd at 2.83 Å [cuboctahedron]", "Zn": "4 Pd at 2.75 Å, 4 Au at 2.75 Å and 4 Mn at 2.83 Å [cuboctahedron]"}, "lowest_mixture_of_other_formulas": [{"formula": "MnAu", "space_group": "P4/mmm", "share_of_atoms": 0.5, "formation_energy_eV_per_atom": -0.345, "structure_is_from": "the Materials Project"}, {"formula": "PdZn", "space_group": "P4/mmm", "share_of_atoms": 0.5, "formation_energy_eV_per_atom": -0.596, "structure_is_from": "the Materials Project"}], "energy_above_that_mixture_meV_per_atom": 64}, "notes_on_the_results": {"notes": ["The formation energy is relative to antiferromagnetic δ-Mn (lower in r²SCAN than its usual form), fcc Pd (ferromagnetic in r²SCAN, unlike the real metal; the moments lower that metal by about 10 meV per Pd atom), fcc Au and hcp Zn.", "The magnetic order is undecided, since the lowest states are too close to rank with confidence."]}, "run_times": {"relaxation_and_ground_state": ["The learned potential PET-OMat, first guess at the structure, which DFT may not use (4 atoms): 11 s on 4 vCPUs (AMD EPYC).", "Our DFT code, r²SCAN single point, 7 runs (spin-polarised): from 8 s (4 atoms, 144 k-points) to 21 s (8 atoms, 300 k-points, light settings) on 4 vCPUs (AMD EPYC), summing to 1.7 min.", "Our DFT code, r²SCAN single point, 5 runs (spin-polarised): from 27 s (16 atoms, 256 k-points, light settings) to 2.0 min (16 atoms, 1,200 k-points) on 16 vCPUs (AMD EPYC), summing to 4.5 min.", "Our DFT code, r²SCAN relaxation (4 atoms, 600 k-points, spin-polarised, 9 steps): 36 s on 4 vCPUs (AMD EPYC).", "Our DFT code, r²SCAN relaxation, 9 runs (spin-polarised): from 21 s (4 atoms, 3,456 k-points, 5 steps) to 3.2 min (16 atoms, 1,200 k-points, 5 steps) on 16 vCPUs (AMD EPYC), summing to 8.8 min.", "Our DFT code, r²SCAN single point with band energies (4 atoms, 4,800 k-points, bands at 301 k-points, spin-polarised): 25 s on 16 vCPUs (AMD EPYC).", "Our DFT code, r²SCAN single point with density of states (4 atoms, 14×14×14 k-mesh, spin-polarised): 20 s on 16 vCPUs (AMD EPYC).", "Our DFT code, r²SCAN+SOC single point with density of states (4 atoms, 14×14×14 k-mesh): 40 s on 16 vCPUs (AMD EPYC).", "Together these used 4.1 vCPU-hours."]}}